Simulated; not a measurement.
{"formula": "Ba3Zr2O7", "space_group": "I4/mmm", "property": "point defect", "of": {"defect": "N on O's site", "site": ["O", "8g", 0, 0.5, 0.0962]}, "method": {"name": "HSE06 supercell at one k-point, with the atoms held where r²SCAN left them after a search in PBEsol, and corrected for its size", "program": "VASP 6.6.1, with our DFT code for the band gap and the permittivities, and pydefect 0.10.1 for the correction", "known_error": "Only two deep acceptors' levels were checked, which were 0.06 and 0.13 eV deeper than measured."}, "notes": ["Each charge's spin was chosen at a k-point that splits degenerate levels, and in PBEsol unless another came close there, so a higher one may be the true one. Only the nearest neighbours are listed, so longer bonds may be left out.", "The remaining notes are on the crystal's structure and ground state.", "The gap in r²SCAN is typically 20 to 30% too narrow, by our tests."], "caution": "Some of these results are doubtful; see the notes after them.", "values": {"host_band_gap_eV": 4.68, "stable_charges": null, "transition_levels": [{"charges": "+3/+2", "above_valence_band_eV": 1.13, "below_conduction_band_eV": 3.56}, {"charges": "+2/0", "above_valence_band_eV": null, "below_conduction_band_eV": null}, {"charges": "0/-1", "above_valence_band_eV": 1.92, "below_conduction_band_eV": 2.77}]}, "structure": {"cell": {"a": 4.204, "c": 21.853}, "sites": [["Ba", "2a", 0, 0, 0], ["Ba", "4e", 0, 0, 0.186], ["Zr", "4e", 0, 0, 0.4027], ["O", "2b", 0, 0, 0.5], ["O", "4e", 0, 0, 0.307], ["O", "8g", 0, 0.5, 0.0962]], "relaxed_in": "r²SCAN", "starting_structure": "a calculated one from the Materials Project"}, "ground_state": {"method": "r²SCAN", "program": "our DFT code", "energy_above_hull_meV_per_atom": 0, "magnetic_order": "none"}, "notes_on_the_results": {"notes": ["Charges from +3 to −1 were calculated, in a supercell of 108 atoms whose images lie 12.6 Å apart. There, at one mean-value k-point, away from Γ, VASP relaxed 20 defect structures with PBEsol, and then, with r²SCAN, the best at each charge that the defect held. A relaxation stops, often at its first step in the second functional, once it is predicted to gain under 4 meV more in the first or 8 meV in the second, and that gain is counted. One that runs out of steps may have up to 50 meV left. The size correction (after Kumagai and Oba) uses a static permittivity of 24 to 45 by axis. Of three sites it is on the one that is lowest at a charge of −1, by 0.16 and 0.21 eV in PBEsol. Its other charges were started only there, and on another site its levels may differ.", "VASP then ran HSE06 on five of the defect's structures and on the perfect cell, with the atoms held. Those are the states that were stable in r²SCAN or might become so, and the hybrid hasn't tested any other charge. The valence-band top is the perfect cell's highest level, moved by r²SCAN's step from its k-point to the true top, and the gap of 4.7 eV is HSE06's by our DFT code.", "The study in r²SCAN has these doubts. The closed shell at a charge of +1 came out unstable beside a stable open one, from whose structure it wasn't started. So a lower form or spin of it may have been missed, and its energy and levels aren't settled. The hybrid ran only on its structures, so a level beside a charge of +1 isn't settled here either.", "As the Fermi level rises through the gap, the defect's charge seems to go from +3 to +2, then 0, then −1. (+3/+2) lies 1.13 eV above the valence-band top and 3.56 eV below the conduction-band bottom. (+2/0) isn't settled, and came out 1.72 eV above the valence-band top and 2.96 eV below the conduction-band bottom. It takes more than one electron at once, but there the charge +1 lies 0.03 eV higher, so near that a negative U isn't shown. (0/−1) lies 1.92 eV above the valence-band top and 2.77 eV below the conduction-band bottom.", "Counting from the valence-band top, the study from r²SCAN's energies, in the same gap, has (+3/+2) at 1.22 eV; (+2/0) at 1.60 eV; (0/−1) at 1.95 eV. Not all of that study's levels are settled.", "At a charge of −1, it has 2 Zr at 2.05 Å and 2 Ba at 2.86 Å, where O had 2 Zr at 2.10 Å and 2 Ba at 2.88 Å. At a charge of 0, with one unpaired electron and 70% of the atoms' spin on one N, it has 2 Zr at 2.15 Å and 4 Ba at 2.89 to 2.96 Å, where O had 2 Zr at 2.10 Å and 4 Ba at 2.88 to 2.97 Å. At a charge of +2, with one unpaired electron and 62% of the atoms' spin on one N, it has 1 O at 1.39 Å, 1 Zr at 2.20 Å and 2 Ba at 2.85 Å, where O had 2 Zr at 2.10 Å and 2 Ba at 2.88 Å (of which 1 Zr is now 2.37 Å away), and lies 0.5 Å off the site, and one O atom has moved 1.2 Å towards the defect's site. At a charge of +3, with two unpaired electrons and 85% of the atoms' spin on one N and one O, it has 1 O at 1.28 Å, where O had 2 Zr at 2.10 Å and 2 Ba at 2.88 Å (of which 2 Ba are now 3.33 Å away and 2 Zr are now 2.36 to 2.40 Å away), and lies 0.5 Å off the site, and one O atom has moved 1.3 Å towards the defect's site.", "At a charge of +3, HSE06 leaves a force of 1.3 eV/Å, net of any in the perfect cell, on an atom, so that state might gain up to some tenths of an eV by relaxing.", "HSE06 often makes so wide a gap too narrow, by a few tenths of an eV or, in the widest, by over 2 eV, so levels may lie further from one edge or both than is given, and one just inside the true gap may be missed."]}, "run_times": {"this_property": ["Our DFT code, r²SCAN single point (12 atoms, 64 k-points): 7 s on 4 vCPUs (Intel Xeon 6975P-C).", "Our DFT code, HSE06 single point with band energies (12 atoms, 25 k-points, bands at 5 k-points): 49 s on 16 vCPUs (AMD EPYC).", "Our DFT code, r²SCAN single point with band energies (12 atoms, 147 k-points, bands at 4 k-points): 11 s on 4 vCPUs (AMD EPYC).", "Our DFT code, r²SCAN DFPT Γ-point phonons, permittivity and Born charges with their ground state (12 atoms, 64 k-points, further k-points of its own for the field's response): 58 s on 4 vCPUs (AMD EPYC).", "pydefect, finite-size charge corrections, 25 runs: 2 to 5 s each on 4 vCPUs, summing to 69 s.", "Its runs, timed or not, include those on the perfect crystal, and the semilocal search for the defect's structures."]}}